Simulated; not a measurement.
{"formula": "Ba10Cu5O17", "space_group": "P-1", "property": "electronic permittivity and Born charges", "method": {"name": "HSE06 perturbation theory, with the ions held, on the structure from r²SCAN", "program": "dft", "known_error": "In our tests of HSE06 on 15 magnetic insulators, beside four in which it gave no value or didn't finish, the electronic permittivity was typically 6% from the measured one, and no crystal's mean error was much over 10%, except in two compounds of Eu, whose values were 20 and 51% too high."}, "notes": ["HSE06, or a U, can also open a gap in a crystal that is really a metal, and an insulator's response then doesn't apply to it.", "The remaining notes are on the crystal's structure and ground state.", "Without a U, r²SCAN can turn an insulating oxide or halide with moments into a metal.", "r²SCAN can give a metal moments that are too large, or that the real one lacks, and can choose the wrong order."], "caution": "Some of these results are doubtful; see the notes after them.", "structure": {"cell": {"a": 5.707, "b": 8.989, "c": 10.693, "alpha": 93.84, "beta": 91.67, "gamma": 107.13}, "sites": [["Ba", "2i", 0.0351, 0.0304, 0.684], ["Ba", "2i", 0.1995, 0.3733, 0.9109], ["Ba", "2i", 0.2185, 0.4288, 0.283], ["Ba", "2i", 0.3956, 0.7729, 0.5127], ["Ba", "2i", 0.4111, 0.8253, 0.882], ["Cu", "1a", 0, 0, 0], ["Cu", "2i", 0.2074, 0.3988, 0.6008], ["Cu", "2i", 0.3831, 0.7929, 0.206], ["O", "1h", 0.5, 0.5, 0.5], ["O", "2i", 0.0774, 0.6917, 0.3072], ["O", "2i", 0.0884, 0.1759, 0.1161], ["O", "2i", 0.0988, 0.2291, 0.4747], ["O", "2i", 0.2786, 0.0854, 0.914], ["O", "2i", 0.28, 0.5842, 0.711], ["O", "2i", 0.2849, 0.632, 0.0748], ["O", "2i", 0.4107, 0.2968, 0.7036], ["O", "2i", 0.4524, 0.9812, 0.3089]], "relaxed_in": "r²SCAN", "starting_structure": "a calculated one from the Materials Project"}, "values": {"electronic_permittivity": null, "refractive_index": null, "principal_refractive_indices": null, "birefringence": null, "reflectance_below_the_gap": null, "electronic_polarisability_Å3_per_formula_unit": null, "electronic_permittivity_tensor": null, "born_charges_e": null}, "ground_state": {"method": "r²SCAN", "program": "dft", "energy_above_hull_meV_per_atom": 40, "magnetic_order": "antiferromagnetic"}, "notes_on_the_results": {"notes": ["No permittivity is given. In HSE06 the crystal doesn't keep its magnetic order.", "The crystal has no gap in r²SCAN, and a separate run found one of 1.09 eV in HSE06."]}, "run_times": {"this_property": ["HSE06 single point (64 atoms, 12 k-points, spin-polarised): 16 min on 16 vCPUs (Intel Xeon)."]}}